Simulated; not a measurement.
{"formula": "BaVO3", "space_group": "C222_1", "property": "electric field gradients and quadrupole couplings", "method": {"name": "r²SCAN+U (U = 1 eV on V)", "program": "dft", "known_error": "In our tests on 74 crystals, none a known magnet or with a U, 83 quadrupole couplings lay typically 10% from the measured ones, but small ones can be far off, and in four salts with nearly degenerate d orbitals Fe's Mössbauer splittings were mostly 1.6 to 3 times too large."}, "notes": ["The gradients are for atoms at rest. Vzz is the tensor's principal value of largest size. A coupling is the size of eQVzz/h, for the isotope's tabulated quadrupole moment Q (Stone, IAEA, INDC(NDS)-0833, 2021). A site's number counts its element's sites in the structure's order.", "The gradients are those of the magnetic state, whose order, uneven filling of the orbitals or slight distortion can give a site a gradient or an asymmetry that the structure's symmetry forbids. Where it makes a site's atoms differ, the largest is given. An NQR line leaves out the hyperfine field of that order, which would split it.", "The remaining notes are on the crystal's structure and ground state.", "r²SCAN+U can choose the wrong magnetic order, or give one to a crystal that really has none.", "A U can give moments to a compound with one d electron that really has none, as it does the metal SrVO₃, and VO₂, whose ions really pair."], "caution": "The crystal's structure or ground state is in some doubt; see the notes after the results.", "structure": {"cell": {"a": 5.722, "b": 9.78, "c": 13.829}, "sites": [["Ba", "4b", 0, 0.0028, 0.25], ["Ba", "8c", 0.0038, 0.3347, 0.4045], ["V", "4a", 0.0101, 0, 0], ["V", "8c", 0.0035, 0.3336, 0.6541], ["O", "4b", 0, 0.5197, 0.25], ["O", "8c", 0.0151, 0.1549, 0.5782], ["O", "8c", 0.2182, 0.2565, 0.7466], ["O", "8c", 0.2325, 0.4066, 0.9163], ["O", "8c", 0.243, 0.0855, 0.0793]], "relaxed_in": "r²SCAN+U (U = 1 eV on V)", "starting_structure": "a calculated one from the Alexandria database"}, "values": {"sites": {"Ba1": {"Vzz_1e21_V_per_m2": 2.05, "asymmetry": 0.44, "isotope": "137Ba", "quadrupole_coupling_size_MHz": 11.7, "highest_NQR_line_MHz": 6.02}, "Ba2": {"Vzz_1e21_V_per_m2": 2.27, "asymmetry": 0.0, "isotope": "137Ba", "quadrupole_coupling_size_MHz": 13.0, "highest_NQR_line_MHz": 6.49}, "V1": {"Vzz_1e21_V_per_m2": 0.46, "asymmetry": 0.22, "Vzz_axis": "at 66° to its shortest bond (to O)", "isotope": "51V", "quadrupole_coupling_size_MHz": 0.574, "highest_NQR_line_MHz": 0.122}, "V2": {"Vzz_1e21_V_per_m2": 2.29, "asymmetry": 0.47, "Vzz_axis": "at 29° to its shortest bond (to O)", "isotope": "51V", "quadrupole_coupling_size_MHz": 2.88, "highest_NQR_line_MHz": 0.603}, "O1": {"Vzz_1e21_V_per_m2": -4.76, "asymmetry": 0.1, "isotope": "17O", "quadrupole_coupling_size_MHz": 2.95, "highest_NQR_line_MHz": 0.883}, "O2": {"Vzz_1e21_V_per_m2": 3.38, "asymmetry": 0.13, "isotope": "17O", "quadrupole_coupling_size_MHz": 2.09, "highest_NQR_line_MHz": 0.626}, "O3": {"Vzz_1e21_V_per_m2": -3.54, "asymmetry": 0.49, "isotope": "17O", "quadrupole_coupling_size_MHz": 2.19, "highest_NQR_line_MHz": 0.631}, "O4": {"Vzz_1e21_V_per_m2": 1.99, "asymmetry": 0.29, "isotope": "17O", "quadrupole_coupling_size_MHz": 1.23, "highest_NQR_line_MHz": 0.364}, "O5": {"Vzz_1e21_V_per_m2": 5.04, "asymmetry": 0.12, "isotope": "17O", "quadrupole_coupling_size_MHz": 3.12, "highest_NQR_line_MHz": 0.934}}}, "ground_state": {"method": "r²SCAN+U", "program": "dft", "energy_above_hull_meV_per_atom": 42, "magnetic_order": "ferromagnetic", "kind_of_order_is_decided_in_this_method": false}, "notes_on_the_results": {"notes": ["By Löwdin's projections, V1's d orbitals hold 3.19 electrons, and dxy + dx²−y² − (dxz + dyz)/2 − dz² is −0.07, with z along the axis of Vzz; V2's d orbitals hold 3.21 electrons, and dxy + dx²−y² − (dxz + dyz)/2 − dz² is +0.39, with z along the axis of Vzz. These counts move charge from anions to cations, so they compare only between sites with like neighbours, and to about 0.03 electron. A positive imbalance makes Vzz more positive, but uneven p orbitals, which aren't counted, often outweigh it.", "The remaining notes are on the crystal's structure and ground state.", "The lowest calculated mixture of competing phases rests on the fitted energy of V, with which that metal's compounds are usually off by 0.1 eV for each of its atoms, and seldom by over 0.3. Alloys and other metal-rich compounds of V are left out in r²SCAN+U, and one of them might lower the mixture.", "The magnetic order is undecided, since the lowest states are too close to rank with confidence.", "The gap depends on the order: in r²SCAN+U and on the same k-points, another state, with opposed spins and no net moment, has a gap that is 0.32 eV wider.", "The electrons with a U may settle in several states, and this is the lowest that a search found in this cell."]}, "run_times": {"this_property": ["r²SCAN+U single point with electric field gradients (30 atoms, 147 k-points, spin-polarised): 1.7 min on 16 vCPUs (Intel Xeon).", "r²SCAN+U single point (30 atoms, 147 k-points, spin-polarised): 53 s on 16 vCPUs (AMD EPYC).", "Together these used 42 vCPU-minutes."]}}